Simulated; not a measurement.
{"material": "amorphous SiO₂/largely crystalline HfO₂ with an oxide layer of 50% Mg and 50% Zr", "family": "dipole layers between amorphous silica and largely crystalline hafnia", "design": {"dopant": "Zr", "codopant": "Mg", "share": 50}, "added_cations_1e14_per_cm2": {"Mg": 3.63, "Zr": 3.63}, "method": "Learned potentials made this structure. NEP89 quenched the two films, and PET-MAD relaxed them, and then, with every mass set to 25 u, melted the middle of the stack at 5000 K, held it at 3200 K for 4.5 ps, cooled it to 1400 K in 9 ps and then to 100 K, and relaxed it. r²SCAN at 500 eV (PAW, Γ point, dipole correction) then relaxed it for up to 12 steps, towards 0.12 eV/Å. Atoms tagged 0 stayed where the potentials put them, and those tagged 2 moved as one body. The undoped stacks' and crystalline oxides' values were calculated beforehand in the DFT code, with the same PAW files. A threshold shift is the vacuum step of a blank, which is the same stack with a layer of HfO₂, less this stack's.", "check_against_measurements": "This method missed its check: for six elements, differences between mean shifts were 0.32 V off, where 0.25 was allowed and predicting no change gives 0.44. That supports a large change's direction, and not its size. The other quantities are unchecked. No measured shift was compared for Zr.", "limits": "There is no silicon channel, gate metal or fixed charge, and the layer was put at the interface by hand. The potentials have no explicit long-range electrostatics. PET-MAD's energies favour large dipoles more than r²SCAN's do, so it probably exaggerates differences between layers. The slab's free faces can set its gap. The melt's height is fixed by an assumed volume for each oxide, which the added thickness mostly repeats.", "note": "This is one small glass. Its step scatters from glass to glass by 0.6 to 1.2 V, depending on the layer, so only the mean of many is a prediction. A state's shares are as the DFT code divides it among the atoms, and another division would give other shares.", "zero_of_the_shifts": "The blank only adds HfO₂ to HfO₂, which should shift nothing, yet its vacuum step lies 0.26 ± 0.05 V from that of the stack with no layer, for an unknown cause. So the zero of these shifts is unsure by about that much, and those from the blank were mostly more negative than the measured ones. This layer's mean shift is negative from the blank and positive from the stack with no layer, so the calculation doesn't show which way it moves a threshold.", "threshold_shift_of_all_cells_V": {"mean": -0.186, "standard_error": 0.068, "cells": 127, "mean_from_the_stack_with_no_layer": 0.075}, "r2SCAN": {"vacuum_step_hafnia_less_silica_eV": -2.233, "slab_gap_eV": 3.691, "highest_filled_state_shares": {"O": 0.95, "Si": 0.04, "Hf": 0.0, "Zr": 0.0, "Mg": 0.01}, "lowest_empty_state_shares": {"O": 0.35, "Si": 0.0, "Hf": 0.14, "Zr": 0.51, "Mg": 0.0}, "threshold_shift_V": 0.306, "largest_force_left_eV_per_angstrom": 1.01, "dopants": {"Mg": {"effective_coordination_number": 4.87, "oxygen_bond_angstrom": 2.059, "share_of_its_oxygens_on_Si": 0.32, "share_of_its_oxygens_on_Hf": 0.73}, "Zr": {"effective_coordination_number": 5.04, "oxygen_bond_angstrom": 2.084, "share_of_its_oxygens_on_Si": 0.5, "share_of_its_oxygens_on_Hf": 0.55}}, "Si_O_Si_bridges": 40, "oxygens_on_one_Si": 16, "O_O_bonds": 0}, "structure_from_the_learned_potentials": {"cell_angstrom": [10.5, 10.5, 28.0], "elements": "O O O O Si O O Si Si Si O O Si O O O O Si Si O O O O O Si Si O Si O O O O O Si Si Si O Si Si Si Si O O O O O O Si O O O O O O O O O O Si Si Si O O Si O O Si O O O Si O O O O O Hf O O Hf O O O O Hf O O O O O O O Hf O Hf O Hf O O Hf O O Hf Hf Hf Hf O Hf Hf O O Hf O O Hf O O O O O O Hf Hf O Hf O O O O O Hf Hf Hf O O Hf O Hf O O Hf O O O O Zr O Mg O O Zr O O Zr Mg O O O Zr Mg Mg O O O", "tags": "10110100000110001001000101100101011111111000110110010101111011101001000121111222212212211111221112221112111221121212212121112112121222221221122211111111111111111111", "positions_angstrom": [[3.851, 6.622, 11.91], [8.428, 9.501, 7.156], [1.322, 2.544, 9.355], [8.833, 7.09, 15.334], [6.46, 1.243, 5.679], [7.762, 7.024, 11.547], [7.334, 5.438, 5.396], [0.918, 10.482, 6.194], [5.293, 10.36, 7.924], [8.407, 6.592, 5.855], [3.147, 2.494, 5.763], [9.004, 5.578, 13.208], [7.451, 8.515, 11.041], [2.041, 4.934, 5.733], [6.105, 4.55, 7.646], [6.341, 0.931, 7.272], [5.056, 10.375, 9.505], [0.314, 2.493, 8.006], [7.405, 8.448, 7.851], [1.754, 9.946, 9.744], [0.814, 1.424, 6.916], [8.409, 8.034, 5.024], [5.873, 8.886, 7.463], [1.843, 5.658, 10.339], [0.693, 5.272, 6.6], [4.955, 9.998, 11.054], [1.883, 3.419, 12.057], [3.574, 0.929, 5.808], [9.287, 2.164, 8.4], [5.276, 2.88, 9.608], [3.861, 0.274, 7.283], [8.089, 9.258, 17.26], [2.281, 0.068, 5.296], [0.443, 9.426, 8.952], [8.131, 0.013, 13.189], [9.812, 6.095, 14.479], [5.888, 8.753, 11.388], [1.48, 6.824, 9.247], [9.12, 1.376, 9.854], [7.531, 5.735, 12.49], [1.948, 9.904, 11.319], [7.872, 6.982, 7.347], [10.147, 10.115, 5.245], [5.003, 0.852, 5.01], [8.282, 9.737, 11.741], [0.256, 7.894, 9.47], [0.218, 3.897, 7.265], [3.106, 3.504, 13.204], [1.995, 1.036, 11.66], [9.927, 5.966, 5.83], [1.153, 6.205, 7.828], [4.591, 5.351, 9.729], [7.592, 0.254, 5.019], [1.028, 9.112, 12.332], [3.555, 4.084, 7.773], [7.631, 1.54, 10.384], [2.328, 10.357, 14.542], [4.573, 3.38, 12.55], [1.197, 2.348, 10.998], [6.264, 4.364, 6.014], [3.442, 6.244, 10.452], [9.748, 10.402, 9.44], [2.988, 7.49, 9.412], [4.898, 4.13, 8.687], [10.098, 2.009, 11.063], [6.743, 2.852, 5.565], [3.355, 4.049, 6.148], [3.06, 2.258, 14.291], [0.94, 9.397, 7.398], [4.732, 4.597, 5.459], [8.635, 9.6, 5.547], [7.613, 8.556, 9.442], [4.484, 9.515, 21.175], [7.876, 0.913, 15.961], [7.148, 4.367, 11.764], [2.972, 4.872, 14.125], [9.597, 4.451, 17.345], [7.252, 0.768, 22.935], [1.955, 9.513, 20.969], [0.712, 2.515, 22.557], [7.252, 7.771, 22.946], [3.009, 5.766, 17.354], [7.252, 4.264, 22.941], [4.809, 4.269, 22.983], [9.575, 7.801, 17.495], [4.809, 7.763, 22.986], [4.488, 2.517, 21.17], [10.404, 4.811, 15.333], [8.435, 7.845, 19.331], [7.939, 0.718, 19.176], [5.887, 4.209, 19.149], [0.485, 6.275, 17.192], [5.957, 2.516, 22.564], [9.731, 9.514, 21.178], [3.348, 0.871, 15.957], [3.376, 7.325, 15.288], [6.623, 9.773, 15.846], [4.81, 0.767, 22.986], [7.204, 6.024, 20.986], [5.956, 9.515, 22.567], [3.025, 2.505, 17.195], [0.579, 7.994, 18.929], [6.844, 2.317, 15.189], [0.707, 6.016, 22.56], [1.836, 2.418, 18.886], [1.839, 9.638, 18.77], [0.1, 9.186, 16.404], [3.369, 7.765, 21.455], [5.952, 6.016, 22.567], [0.686, 4.139, 18.551], [8.242, 6.002, 17.429], [8.616, 7.767, 21.468], [0.626, 0.804, 18.363], [7.202, 9.517, 20.982], [7.304, 2.692, 18.806], [4.486, 6.017, 21.167], [10.065, 4.269, 22.988], [8.484, 4.277, 19.316], [2.006, 7.768, 22.933], [8.916, 2.622, 17.467], [9.732, 6.019, 21.174], [1.72, 6.138, 18.869], [6.932, 9.209, 18.956], [3.018, 0.77, 19.395], [3.372, 4.266, 21.452], [7.464, 1.556, 13.318], [2.976, 9.655, 17.108], [1.959, 2.518, 20.969], [3.105, 7.764, 19.146], [2.006, 4.262, 22.926], [4.524, 4.078, 17.774], [3.374, 0.766, 21.452], [8.62, 4.267, 21.466], [10.066, 0.767, 22.986], [9.735, 2.519, 21.174], [0.711, 9.513, 22.559], [5.831, 7.48, 18.738], [8.623, 0.766, 21.464], [2.006, 0.763, 22.923], [3.125, 4.178, 19.339], [6.998, 6.058, 15.661], [1.956, 6.022, 20.973], [10.063, 7.764, 22.99], [7.208, 2.521, 20.98], [5.935, 2.646, 17.147], [4.432, 7.793, 17.292], [0.647, 7.066, 14.314], [7.044, 5.911, 19.066], [5.473, 9.726, 17.614], [5.951, 7.862, 15.848], [0.619, 9.303, 14.347], [9.612, 10.469, 13.881], [5.389, 5.573, 16.757], [6.204, 2.631, 11.345], [3.518, 0.78, 13.026], [5.203, 0.773, 15.247], [6.409, 6.09, 13.679], [7.143, 9.509, 13.988], [2.005, 5.965, 15.525], [4.404, 6.492, 13.648], [9.28, 0.618, 17.433], [3.503, 9.57, 11.691], [7.574, 4.134, 15.407], [5.189, 0.837, 11.933]]}, "structure_after_r2SCAN": {"cell_angstrom": [10.5, 10.5, 28.0], "elements": "O O O O Si O O Si Si Si O O Si O O O O Si Si O O O O O Si Si O Si O O O O O Si Si Si O Si Si Si Si O O O O O O Si O O O O O O O O O O Si Si Si O O Si O O Si O O O Si O O O O O Hf O O Hf O O O O Hf O O O O O O O Hf O Hf O Hf O O Hf O O Hf Hf Hf Hf O Hf Hf O O Hf O O Hf O O O O O O Hf Hf O Hf O O O O O Hf Hf Hf O O Hf O Hf O O Hf O O O O Zr O Mg O O Zr O O Zr Mg O O O Zr Mg Mg O O O", "tags": "10110100000110001001000101100101011111111000110110010101111011101001000121111222212212211111221112221112111221121212212121112112121222221221122211111111111111111111", "positions_angstrom": [[3.759, 6.617, 11.907], [8.428, 9.501, 7.156], [1.36, 2.46, 9.339], [8.344, 6.72, 15.105], [6.46, 1.243, 5.679], [7.609, 6.95, 11.378], [7.334, 5.438, 5.396], [0.918, 10.482, 6.194], [5.293, 10.36, 7.924], [8.407, 6.592, 5.855], [3.147, 2.494, 5.763], [8.669, 5.27, 12.895], [7.452, 8.5, 11.005], [2.041, 4.934, 5.733], [6.105, 4.55, 7.646], [6.341, 0.931, 7.272], [5.026, 10.329, 9.494], [0.314, 2.493, 8.006], [7.405, 8.448, 7.851], [1.781, 9.835, 9.765], [0.814, 1.424, 6.916], [8.409, 8.034, 5.024], [5.873, 8.886, 7.463], [1.782, 5.602, 10.354], [0.693, 5.272, 6.6], [4.873, 9.975, 11.035], [2.23, 3.216, 11.944], [3.574, 0.929, 5.808], [9.287, 2.164, 8.4], [5.213, 2.772, 9.496], [3.861, 0.274, 7.283], [7.452, 8.882, 16.881], [2.281, 0.068, 5.296], [0.462, 9.386, 8.944], [8.238, -0.199, 13.15], [9.359, 5.85, 14.188], [5.937, 8.868, 11.456], [1.443, 6.78, 9.262], [9.185, 1.358, 9.838], [7.237, 5.607, 12.183], [1.91, 9.753, 11.344], [7.872, 6.982, 7.347], [10.147, 10.115, 5.245], [5.003, 0.852, 5.01], [8.465, 9.605, 11.675], [0.232, 7.864, 9.479], [0.218, 3.897, 7.265], [3.252, 3.318, 13.283], [1.855, 0.857, 11.734], [9.927, 5.966, 5.83], [1.153, 6.205, 7.828], [4.562, 5.277, 9.793], [7.592, 0.254, 5.019], [1.042, 8.894, 12.371], [3.555, 4.084, 7.773], [7.667, 1.413, 10.332], [2.225, 10.227, 14.593], [4.854, 3.11, 13.004], [1.278, 2.236, 10.978], [6.264, 4.364, 6.014], [3.383, 6.178, 10.461], [9.808, 10.399, 9.432], [2.964, 7.411, 9.406], [4.898, 4.13, 8.687], [10.138, 2.026, 11.055], [6.743, 2.852, 5.565], [3.355, 4.049, 6.148], [2.994, 2.141, 14.341], [0.94, 9.397, 7.398], [4.732, 4.597, 5.459], [8.635, 9.6, 5.547], [7.601, 8.601, 9.423], [3.681, 9.174, 20.784], [7.171, 0.621, 15.686], [6.876, 4.297, 11.352], [2.888, 4.755, 13.988], [8.852, 4.097, 16.897], [6.45, 0.428, 22.543], [1.152, 9.172, 20.577], [-0.09, 2.175, 22.166], [6.45, 7.43, 22.555], [2.432, 5.465, 16.958], [6.45, 3.923, 22.55], [4.006, 3.928, 22.592], [8.946, 7.432, 17.263], [4.006, 7.422, 22.594], [3.685, 2.177, 20.778], [10.022, 4.531, 14.96], [7.647, 7.549, 18.978], [7.158, 0.369, 18.807], [5.158, 3.856, 18.646], [-0.163, 5.948, 16.876], [5.155, 2.175, 22.172], [8.928, 9.174, 20.786], [3.375, 0.558, 16.089], [2.471, 7.325, 15.084], [6.149, 9.373, 15.33], [4.008, 0.427, 22.594], [6.401, 5.683, 20.594], [5.153, 9.174, 22.175], [2.363, 2.151, 16.944], [-0.18, 7.531, 18.781], [6.273, 2.058, 14.705], [-0.095, 5.675, 22.168], [1.065, 2.059, 18.517], [0.932, 9.271, 18.366], [-0.288, 8.886, 16.52], [2.567, 7.425, 21.063], [5.149, 5.676, 22.175], [-0.04, 3.769, 18.111], [7.556, 5.695, 17.15], [7.814, 7.426, 21.077], [-0.194, 0.509, 18.15], [6.4, 9.176, 20.59], [6.571, 2.338, 18.396], [3.684, 5.677, 20.775], [9.262, 3.929, 22.597], [7.704, 3.928, 18.944], [1.203, 7.428, 22.541], [8.243, 2.268, 17.206], [8.93, 5.678, 20.782], [1.043, 5.696, 18.49], [6.23, 8.939, 18.525], [2.251, 0.41, 19.014], [2.57, 3.926, 21.06], [7.425, 1.278, 13.151], [2.368, 9.356, 16.935], [1.156, 2.177, 20.577], [2.361, 7.408, 18.734], [1.203, 3.922, 22.534], [3.775, 3.731, 17.305], [2.572, 0.425, 21.061], [7.818, 3.927, 21.075], [9.263, 0.426, 22.595], [8.932, 2.179, 20.783], [-0.092, 9.172, 22.167], [5.108, 7.246, 18.198], [7.82, 0.426, 21.072], [1.203, 0.423, 22.531], [2.365, 3.91, 18.955], [6.444, 5.707, 15.353], [1.154, 5.681, 20.582], [9.261, 7.423, 22.599], [6.405, 2.181, 20.588], [5.035, 2.091, 16.677], [3.556, 7.669, 16.944], [0.167, 6.832, 14.053], [6.268, 5.594, 18.68], [4.782, 9.633, 17.055], [5.179, 7.509, 15.311], [0.666, 9.014, 14.357], [9.65, 10.274, 13.974], [4.783, 4.945, 16.087], [6.208, 2.451, 11.162], [3.416, 0.562, 13.152], [4.86, 0.299, 14.611], [6.132, 5.872, 13.374], [7.286, 9.145, 13.793], [1.446, 5.585, 15.156], [4.094, 6.613, 13.702], [8.601, 0.298, 17.049], [3.472, 9.436, 11.705], [7.211, 3.799, 15.271], [4.959, 0.882, 11.834]]}, "run_times": ["melt and quench of 2 cells with the learned potential PET-MAD, 64 runs (164 atoms): 2,145 to 4,724 s each on 4 vCPUs (AMD EPYC, Intel Xeon).", "r²SCAN relaxation, 127 runs (164 atoms): 98 to 1,416 s each on 16 vCPUs (AMD EPYC, Intel Xeon).", "HSE06 single point, 4 runs (164 atoms): 370 to 740 s each on 16 vCPUs (AMD EPYC, Intel Xeon)."]}